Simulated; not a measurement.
{"formula": "RuPt", "space_group": "P4/nmm", "property": "Mössbauer parameters", "of": {"nucleus": "99Ru"}, "method": {"name": "r²SCAN", "program": "dft", "known_error": "In our tests its isomer shifts missed 11 measured ones by 0.06 mm/s on average, of a range of 1.9."}, "notes": ["The parameters are for atoms at rest. Velocities are for the γ ray of 89.4 keV. The coupling is eQVzz, for the excited level's tabulated quadrupole moment Q of +231 mb (Stone, IAEA, INDC(NDS)-0833, 2021).", "The isomer shift is against Ru metal, from the density at the nucleus by a straight line that is fitted to the measured shifts of 11 sites. Four of those are complex ions, which we calculated in salts of our own choice. We haven't compared this nucleus's calculated couplings with measured ones.", "Spin–orbit coupling is left out, which can move the gradients at and beside Pt. In our tests it moved some heavy elements' by next to nothing, and Bi's in Bi₂Se₃ by over half."], "values": {"sites": {"Ru": {"isomer_shift_mm_per_s": -0.07, "quadrupole_coupling_mm_per_s": -0.04, "Vzz_1e21_V_per_m2": -0.49, "asymmetry": 0, "Vzz_axis": "along c"}}}, "structure": {"origin_choice": 2, "cell": {"a": 2.712, "c": 7.823}, "sites": [["Ru", "2c", 0.25, 0.25, 0.1116], ["Pt", "2c", 0.25, 0.25, 0.6347]], "relaxed_in": "r²SCAN", "starting_structure": "a calculated one from the Alexandria database"}, "ground_state": {"method": "r²SCAN", "program": "dft", "energy_above_hull_meV_per_atom": 0, "magnetic_order": "none"}, "notes_on_the_results": {"notes": ["By Löwdin's projections, Ru's d orbitals hold 7.15 electrons, and dxy + dx²−y² − (dxz + dyz)/2 − dz² is +0.03, with z along the axis of Vzz. These counts move charge from anions to cations, so they compare only between sites with like neighbours, and to about 0.03 electron. A positive imbalance makes Vzz more positive, but uneven p orbitals, which aren't counted, often outweigh it."]}, "run_times": {"this_property": ["r²SCAN single point with electric field gradients (4 atoms, 16,820 k-points): 13 s on 16 vCPUs (AMD EPYC).", "r²SCAN single point with electric field gradients (4 atoms, 6,776 k-points): 17 s on 4 vCPUs (AMD EPYC).", "r²SCAN single point (4 atoms, 3,468 k-points): 13 s on 4 vCPUs (AMD EPYC).", "Together these used 5.5 vCPU-minutes."]}}